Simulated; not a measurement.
{"formula": "Tl4SnTe3", "space_group": "I4/mcm", "property": "band gap", "method": {"name": "HSE06, without phonons or spin–orbit coupling, but for the values that name the coupling", "program": "dft"}, "notes": ["The change that spin–orbit coupling makes to the gap is from HSE06 made self-consistent with it.", "The gap with the coupling is the one to compare with measurement.", "In our tests on 16 gaps under 4 eV, HSE06 with the coupling was 0.2 eV narrower than measured on average, and it can be 1 eV narrower in an ionic crystal.", "The remaining notes are on the crystal's structure and ground state.", "The ground state's two gaps alone don't show whether spin–orbit coupling has inverted the bands."], "caution": "Some of these results are doubtful; see the notes after them.", "values": {"band_gap_eV": 0.22, "gap_type": "direct", "valence_top_at": "Γ", "conduction_bottom_at": "Γ", "least_direct_gap_eV": 0.22, "band_gap_with_spin_orbit_eV": 0.06, "least_direct_gap_with_spin_orbit_eV": 0.06}, "structure": {"cell": {"a": 8.823, "c": 13.042}, "sites": [["Tl", "16l", 0.1456, 0.6456, 0.1608], ["Sn", "4c", 0, 0, 0], ["Te", "4a", 0, 0, 0.25], ["Te", "8h", 0.3341, 0.8341, 0]], "relaxed_in": "r²SCAN+rVV10", "starting_structure": "a calculated one from the Materials Project"}, "ground_state": {"method": "r²SCAN+rVV10", "program": "dft", "energy_above_hull_meV_per_atom": 5, "band_gap_eV": 0.21, "band_gap_with_spin_orbit_eV": 0.06, "magnetic_order": "none"}, "notes_on_the_results": {"notes": ["In so narrow a gap the coupling may have inverted the bands, which this calculation doesn't check.", "The remaining notes are on the crystal's structure and ground state.", "The crystal lies 5 meV per atom above another structure of this formula, one from our own calculations in space group Cc."], "on_the_method": {"known_error": "In our tests on 27 semiconductors to which it gave under 1 eV, HSE06 missed the measured gap by 0.2 eV on average."}}, "run_times": {"this_property": ["HSE06 single point with band energies, 7 runs (16 atoms): from 24 s (2×2×2 k-mesh, bands at 3 k-points) to 56 s (3×3×3 k-mesh, bands at 5 k-points) on 16 vCPUs (AMD EPYC), summing to 4.2 min.", "HSE06+SOC single point (16 atoms, 3×3×3 k-mesh): 9.2 min on 32 vCPUs (AMD EPYC).", "HSE06+SOC single point with band energies, 3 runs (16 atoms, 3×3×3 k-mesh, bands at 3 k-points): 16 to 18 min each on 16 vCPUs (AMD EPYC), summing to 51 min.", "Together these used 19 vCPU-hours."]}}